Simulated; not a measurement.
{"formula": "Sr2Ti3O8", "space_group": "C2/m", "property": "point defect", "of": {"defect": "Nb on Ti's site", "site": ["Ti", "4h", 0, 0.2652, 0.5]}, "method": {"name": "HSE06 supercell at one k-point, with the atoms held where r²SCAN left them after a search in PBEsol, and corrected for its size", "program": "VASP 6.6.1, with our DFT code for the band gap and the permittivities, and pydefect 0.10.1 for the correction", "known_error": "Twenty donors' levels were 0.13 eV from measured ones on average, but the eight deeper than 0.1 eV were 0.3 off and the worst 1.2."}, "notes": ["Charges from +1 to −1 were calculated, in a supercell of 65 atoms whose images lie 9.5 Å apart. There, at one mean-value k-point, away from Γ, VASP relaxed nine defect structures with PBEsol, and then, with r²SCAN, the best at each charge that the defect held. A relaxation stops, often at its first step in the second functional, once it is predicted to gain under 4 meV more in the first or 8 meV in the second, and that gain is counted. One that runs out of steps may have up to 50 meV left. The size correction (after Kumagai and Oba) uses a static permittivity of 11 to 181 by axis. Of two sites it is on the one that is lowest at a charge of +1, by 0.05 eV in PBEsol. Its other charges were started only there, and on another site its levels may differ.", "Only the nearest neighbours are listed, so longer bonds may be left out.", "In such a compound of Ti, HSE06's gap may be too wide as well as too narrow, and the levels' depths err with it.", "The remaining notes are on the crystal's structure and ground state.", "In a wide-gap oxide of Ti, V, Nb, Ta, Mo or W, the gap in r²SCAN is typically 0 to 15% below the measured edge of absorption, by our tests."], "caution": "Some of these results are doubtful; see the notes after them.", "values": {"host_band_gap_eV": 4.49, "stable_charges": [1, 0], "further_charges_may_be_stable": true, "transition_levels": [{"charges": "+1/0", "above_valence_band_eV": 3.74, "below_conduction_band_eV": 0.75}]}, "structure": {"cell": {"a": 11.724, "b": 6.137, "c": 5.12, "beta": 110.07}, "sites": [["Sr", "4i", 0.2758, 0, 0.832], ["Ti", "2a", 0, 0, 0], ["Ti", "4h", 0, 0.2652, 0.5], ["O", "4i", 0.0947, 0, 0.3994], ["O", "4i", 0.3988, 0, 0.5316], ["O", "8j", 0.0961, 0.2176, 0.8861]], "relaxed_in": "r²SCAN", "starting_structure": "a calculated one, made by putting other elements into a structure from the Materials Project or the Crystallography Open Database and relaxing it with the learned potential PET-OMat"}, "ground_state": {"method": "r²SCAN", "program": "our DFT code", "energy_above_hull_meV_per_atom": 46, "magnetic_order": "none"}, "notes_on_the_results": {"notes": ["VASP then ran HSE06 on three of the defect's structures and on the perfect cell, with the atoms held. Those are the states that were stable in r²SCAN or might become so, and the hybrid hasn't tested any other charge. The valence-band top is the perfect cell's highest level, moved by r²SCAN's step from its k-point to the true top, and the gap of 4.5 eV is HSE06's by our DFT code.", "As the Fermi level rises through the gap, the defect's charge goes from +1 to 0. (+1/0) lies 3.74 eV above the valence-band top and 0.75 eV below the conduction-band bottom. No negative state was found to be stable in the gap (but no starting structure put a second electron into the first one's distortion).", "Counting from the valence-band top, the study from r²SCAN's energies, in the same gap, has (+1/0) at 3.66 eV. That study's energy at a charge of 0 isn't plain r²SCAN's, whose self-interaction tends to spread a carrier. The trapped electron's energy is taken from its orbital, as calculated in the same structure without that carrier.", "At a charge of +1, it has 6 O at 1.96 to 2.13 Å, where Ti had 6 O at 1.91 to 2.13 Å. At a charge of 0, with one unpaired electron and 72% of the atoms' spin on one Ti, it has 6 O at 1.94 to 2.23 Å, where Ti had 6 O at 1.91 to 2.13 Å.", "With self-interaction taken out, the study in r²SCAN traps an electron 0.84 eV from the conduction-band bottom, at a charge of 0. Methods can differ by half an eV or more on such a carrier, even on one structure.", "Where Nb has a partly filled d or f shell, its levels are less sure, since its structures and spins are r²SCAN's, and a hybrid too can misplace such a shell. At a charge of −1 the extra electrons spread widely from each of the search's usual starting structures that settled in PBEsol, whose conduction band lies too low. A DX centre isn't ruled out."]}, "run_times": {"this_property": ["Our DFT code, r²SCAN single point (13 atoms, 60 k-points): 4 s on 4 vCPUs (AMD EPYC).", "Our DFT code, HSE06 single point with band energies (13 atoms, 30 k-points, bands at 10 k-points): 75 s on 16 vCPUs (AMD EPYC).", "Our DFT code, r²SCAN single point with band energies (13 atoms, 135 k-points, bands at 4 k-points): 9 s on 4 vCPUs (AMD EPYC).", "Our DFT code, r²SCAN DFPT Γ-point phonons, permittivity and Born charges with their ground state (13 atoms, 60 k-points, further k-points of its own for the field's response): 26 s on 16 vCPUs (AMD EPYC).", "Our DFT code, r²SCAN DFPT Γ-point phonons with their ground state (13 atoms, 216 k-points): 36 s on 16 vCPUs (AMD EPYC).", "pydefect, finite-size charge corrections, 18 runs: 2 to 3 s each on 4 vCPUs, summing to 44 s.", "Its runs, timed or not, include those on the perfect crystal, and the semilocal search for the defect's structures."]}}